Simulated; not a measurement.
{"formula": "KTlGeS3", "space_group": "C2/m", "property": "band gap", "method": {"name": "HSE06, without phonons or spin–orbit coupling, but for the values that name the coupling", "program": "dft", "known_error": "In our tests on 150 semiconductors to which it gave 1 to 4 eV, HSE06 missed the measured gap by 0.3 eV on average, and was up to about 1 eV too narrow in ionic ones."}, "notes": ["HSE06's band edges were sought on its k-mesh, at points where the ground state's bands lie at or near their edges, and where its own levels pointed to a narrower gap. So a place that symmetry doesn't fix is usually taken from those bands, and is only rough.", "The change that spin–orbit coupling makes to the gap is from HSE06 made self-consistent with it.", "Coordinates of k are in the reciprocal axes of the conventional cell."], "structure": {"cell": {"a": 12.674, "b": 6.643, "c": 9.235, "beta": 123.27}, "sites": [["K", "4i", 0.2, 0, 0.8241], ["Tl", "4i", 0.4009, 0, 0.6109], ["Ge", "4i", 0.1161, 0, 0.1879], ["S", "4g", 0, 0.2523, 0], ["S", "4i", 0.1063, 0, 0.4147], ["S", "4i", 0.3045, 0, 0.235]], "relaxed_in": "r²SCAN+rVV10", "starting_structure": "a calculated one, made by putting other elements into a structure from the Materials Project or the Crystallography Open Database and relaxing it with the learned potential PET-OMat"}, "values": {"band_gap_eV": 2.44, "gap_type": "indirect", "valence_top_at": "zone-boundary point k = (0.5, 0.5, 0)", "conduction_bottom_at": "near k = (0.04, 0, −0.36)", "least_direct_gap_eV": 2.84, "least_direct_gap_at": "zone-boundary point k = (0, 0, 0.5)", "band_gap_with_spin_orbit_eV": 2.39, "least_direct_gap_with_spin_orbit_eV": 2.8}, "ground_state": {"method": "r²SCAN+rVV10", "program": "dft", "energy_above_hull_meV_per_atom": 0, "band_gap_eV": 1.94, "band_gap_with_spin_orbit_eV": 1.91, "magnetic_order": "none"}, "run_times": {"this_property": ["HSE06 single point with band energies, 2 runs (12 atoms): 15 s (16 k-points, bands at 3 k-points) and 26 s (36 k-points, bands at 5 k-points) on 16 vCPUs (AMD EPYC).", "HSE06+SOC single point with band energies (12 atoms, 16 k-points, bands at 3 k-points): 4.2 min on 16 vCPUs (Intel Xeon).", "Together these used 79 vCPU-minutes."]}}